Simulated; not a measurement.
{"formula": "CdI2", "space_group": "P3m1", "property": "piezoelectric response", "method": {"name": "r²SCAN+rVV10, from the Berry phases and stresses of strained cells, the Born charges and the vibrations at Γ, at 0 K, with the response to a field in r²SCAN", "program": "dft", "known_error": "In our tests of r²SCAN on three crystals like wurtzite, d₃₃ was 2 to 20% from the measured one, and a soft crystal's coefficients, or those whose electrons' and atoms' parts largely cancel, can be much further off."}, "notes": ["The coefficients are the independent ones of one domain, in Voigt's notation, with x along a and y in the plane of a and b. e is for a held strain, and d for a free crystal. Both change sign in the inverted crystal.", "The values leave out spin–orbit coupling.", "The remaining notes are on the crystal's structure and ground state.", "The gap of a halide in r²SCAN+rVV10 is typically 25 to 35% too narrow, by our tests.", "With spin–orbit coupling a gap in r²SCAN+rVV10 is usually too narrow, so it needn't be nearer the real one than the gap without."], "caution": "Some of these results are doubtful; see the notes after them.", "values": {"largest_longitudinal_e_C_per_m2": 0.02, "largest_longitudinal_d_pC_per_N": 1.5, "largest_shear_d_pC_per_N": 3.9, "size_of_hydrostatic_d_pC_per_N": 0.2, "largest_longitudinal_g_mV_m_per_N": 19.1, "largest_thickness_coupling_k2_percent": 0.0, "largest_shear_thickness_coupling_k2_percent": 0.1, "largest_clamped_film_e31f_C_per_m2": 0.02, "largest_harvesting_figure_GPa": 0.01, "e_C_per_m2": {"e15": 0.02, "e22": 0.0, "e31": 0.0, "e33": 0.01}, "d_pC_per_N": {"d15": 3.9, "d22": 0.0, "d31": -0.1, "d33": 0.3}, "elastic_constants_GPa": {"C11": 45.5, "C12": 17.4, "C13": 8.5, "C33": 22.4, "C44": 5.7, "C14": 0.3}}, "structure": {"cell": {"a": 4.247, "c": 20.684}, "sites": [["Cd", "1a", 0, 0, 0], ["Cd", "1a", 0, 0, 0.3334], ["Cd", "1b", "1/3", "2/3", 0.6666], ["I", "1a", 0, 0, 0.5835], ["I", "1b", "1/3", "2/3", 0.2503], ["I", "1b", "1/3", "2/3", 0.9169], ["I", "1c", "2/3", "1/3", 0.0832], ["I", "1c", "2/3", "1/3", 0.4165], ["I", "1c", "2/3", "1/3", 0.7498]], "relaxed_in": "r²SCAN+rVV10", "starting_structure": "a calculated one from the Materials Project"}, "ground_state": {"method": "r²SCAN+rVV10", "program": "dft", "energy_above_hull_meV_per_atom": 0, "magnetic_order": "none"}, "notes_on_the_results": {"notes": ["The longitudinal e is largest in size along (x, y, z) = (0.00, −0.79, 0.61), at +0.02 C/m². Of that, +0.01 comes from the electrons with the atoms held, and +0.01 from the atoms' shifts.", "A plate's most nearly longitudinal thickness vibration has a coupling k² of under 0.1%, however the plate is cut. A shear thickness vibration's k² is up to 0.1%, with the normal along (x, y, z) = (0.00, 1.00, 0.00). Its motion is along (x, y, z) = (0.00, 0.01, 1.00), with an e of 0.02 C/m² in size and a stiffness at zero field of 5.7 GPa. The static permittivity along that normal is 12.0.", "In a film that its substrate holds in the plane, the transverse coefficient e₃₁,f, which is the charge on its faces for a stretch in the plane, is up to 0.02 C/m² in size, with the film's normal along (x, y, z) = (0.82, 0.00, 0.57). The harvesting figure e₃₁,f²/ε is under 0.1 GPa.", "In size, the largest longitudinal d is 1.5 pC/N, along (x, y, z) = (0.80, 0.00, 0.61). The largest voltage coefficient g of a plate with electrodes on its faces, which is d over the free crystal's permittivity, both along its normal, is 19.1 mV m/N, along any direction 44° from c. The largest shear coefficient of any cut is 3.9 pC/N in size, with the field along any direction normal to c, and the shear in a plane that contains the field. The hydrostatic coefficient, which is the polarisation that an equal pressure on all sides gives, is 0.2 pC/N in size. For a field along the polar axis, in whichever sense gives the larger result, the least of the three principal strain coefficients is −0.1 pC/N. That is no further from zero than its error of 0.8 pC/N, so its sign isn't settled.", "No total e here reaches 0.1 C/m², and two programs' values can differ by 0.02 C/m², so e and the figures that follow from it are rough.", "The lowest vibration at Γ, at 14 cm⁻¹, is too near zero to tell whether the crystal would distort."]}, "run_times": {"this_property": ["r²SCAN+rVV10 finite-difference Γ-point phonons with their ground state (9 atoms, 98 k-points): 1.8 min on 16 vCPUs (Intel Xeon).", "r²SCAN DFPT permittivity and Born charges with their ground state (9 atoms, 98 k-points, further k-points of its own for the field's response): 47 s on 16 vCPUs (AMD EPYC).", "r²SCAN+rVV10 single point with Berry-phase polarisation, 5 runs (9 atoms, 72 k-points): 35 to 55 s each on 4 vCPUs (Intel Xeon), summing to 4.2 min.", "Together these used 57 vCPU-minutes."]}}